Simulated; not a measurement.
{"molecule": "GeCl3Br", "what": "The cross section and rate for the ionisation of bromotrichlorogermane by electrons, with its polarisability, in the gas", "formula": "BrCl3Ge", "about": "Each species is calculated as one molecule in vacuum, in its lowest form found. Molecules are chosen to fill series, and some have never been made.", "series": ["The ions of MCl3Br, in the gas", "The ions of GeBrX3, in the gas", "The ions of GeCl3X, in the gas", "The ions of GeClₙBr, in the gas", "The ions of GeCl₄₋ₙBrₙ, in the gas"], "method": {"structure": "The lowest form found of the neutral, a singlet, from starts that the learned potential OrbMol-v2 proposed. It was relaxed in ωB97X-D3(BJ), in PySCF.", "cross_section": "The binary-encounter-Bethe (BEB) model of Kim and Rudd (Phys. Rev. A 50, 3954), a formula with no fitted constant, on the binding and kinetic energies of Hartree–Fock orbitals from PySCF 2.15.1. Those are in def2-TZVP. The level with the largest share (94%) of the orbital that ωB97X-D3(BJ)'s ion lacks is moved to ωB97M-V's vertical ionisation energy, as is any that lies above that, and the others keep Hartree–Fock's energies, which are often too deep. The rates depend strongly on those levels, so they're rougher than the peak. It's the total over all the ions that a collision gives, but leaves out excitation followed by autoionisation. Orbitals of like energies are listed together. Atoms beyond Ne have that basis uncontracted, and SBKJC core potentials, after Huo and Kim (Chem. Phys. Lett. 319, 576). Ionisation from those cores is left out.", "on_G₀W₀'s_levels": "The same sum, on ωB97X-D3(BJ)'s orbitals in that basis, with their binding energies from PySCF's G₀W₀ (density-fitted, by analytic continuation), and with no level moved. Each estimates a band of the photoelectron spectrum, without spin–orbit coupling, though beyond about 20 eV a real band often breaks up into satellites. Levels that DFT puts deeper than 40 eV only keep DFT's energies, and are marked so. A level's make-up is Löwdin's, in the free atoms' orbitals.", "dipole_and_polarisability": "ωB97M-V without its VV10 term, in PySCF, with all electrons in x2c-TZVPPall and diffuse functions. The polarisability is the electronic part alone, from the dipole in small static fields."}, "checks_against_measurements": ["On 13 measured peak cross sections of main-group molecules (etchants, CO2 and halides of Si, Ga, Ge and Sn), BEB on Hartree–Fock's levels is off by a mean of 1.54 Å² (20.6%), and it misses the limits that were set beforehand (20% in values, 50% in their differences, and 85% of those with the right sign). Its mean signed error is -9.8%, and its largest is 3.71 Å². Its differences between related molecules are 38% off, and 10 of the 11 that are clearly not zero have the right sign. On those 13, BEB on G₀W₀'s levels is off by 22.7%, and misses the limits too. On 7 more (alcohols, oxides of nitrogen and C2H2), which are too few to judge, the two are off by 12.5% and 20.6%, or 16.1% and 19.5% with a rough value for SiMe4.", "The rates, and the cross sections away from the peak, aren't checked.", "On 240 measured photoelectron bands up to 20 eV, of 50 small closed-shell molecules with no metal (matched in order), G₀W₀ is off by a mean of 0.24 eV (1.6%) and at most 1.0 eV, which passes the limit of 3% that was set beforehand. On 58 measured first bands of closed shells, many with heavy atoms, G₀W₀ is off by a mean of 0.15 eV (1.3%) and at most 0.5 eV, which passes the limit of 3% that was set beforehand. Radicals' aren't checked.", "On 16 measured polarisabilities (of hydrides, halides, three metallocenes and OsO4), ωB97M-V is off by a mean of 0.31 Å³ (3.6%), which passes the limit of 6% that was set beforehand, as do its trends. It had no case like this one, so this counts as unchecked."], "vertical_ionisation_energy_eV": {"ωB97M-V": 11.31, "PBE0-D3(BJ)": 11.05, "r²SCAN-D4": 10.77, "B2GP-PLYP-D3(BJ)": 11.34, "CCSD(T)": 11.41}, "Hartree–Fock_orbitals_[binding_eV,kinetic_eV,electrons]": [[12.2, 19.6, 4, "moved to the ionisation energy"], [13.0, 23.6, 4], [13.3, 23.7, 4], [13.8, 22.2, 4], [15.4, 18.2, 2], [15.7, 20.4, 4], [19.9, 16.6, 2], [29.0, 13.3, 2], [30.2, 14.7, 4], [31.5, 12.0, 2]], "BEB_cross_section_Å²": {"12 eV": 0.172, "15 eV": 1.69, "20 eV": 5.54, "30 eV": 10.6, "50 eV": 14.6, "70 eV": 15.2, "100 eV": 14.5, "200 eV": 11.1, "500 eV": 6.34, "1000 eV": 3.79}, "its_peak": {"eV": 68, "Å²": 15.2}, "BEB_rate_coefficient_for_Maxwellian_electrons_m³_per_s": {"kT = 2 eV": {"value": 2.3e-16, "with_the_methods'_highest_and_lowest_ionisation_energies": [2.2e-16, 2.8e-16]}, "kT = 3 eV": {"value": 2.4e-15, "with_the_methods'_highest_and_lowest_ionisation_energies": [2.4e-15, 2.7e-15]}, "kT = 5 eV": {"value": 1.8e-14, "with_the_methods'_highest_and_lowest_ionisation_energies": [1.8e-14, 2e-14]}, "kT = 10 eV": {"value": 1e-13, "with_the_methods'_highest_and_lowest_ionisation_energies": [1e-13, 1.1e-13]}}, "on_G₀W₀'s_levels": {"G₀W₀_levels_[binding_eV,kinetic_eV,electrons,make-up]": [[11.6, 20.4, 4, "78% Br 4p, 22% Cl 3p"], [12.3, 23.9, 4, "84% Cl 3p"], [12.5, 23.5, 4, "89% Cl 3p"], [13.0, 22.2, 4, "94% Cl 3p"], [14.5, 18.0, 2, "41% Cl 3p, 32% Br 4p"], [14.8, 20.4, 4, "72% Cl 3p"], [18.5, 16.6, 2, "39% Cl 3p, 28% Ge 4s"], [25.0, 13.7, 2, "77% Br 4s"], [25.6, 14.9, 4, "86% Cl 3s"], [26.9, 11.6, 2, "65% Cl 3s, 22% Ge 4s"]], "BEB_cross_section_Å²": {"12 eV": 0.0995, "15 eV": 2.17, "20 eV": 6.5, "30 eV": 12.1, "50 eV": 16.2, "70 eV": 16.8, "100 eV": 15.9, "200 eV": 12.1, "500 eV": 6.83, "1000 eV": 4.07}, "its_peak": {"eV": 66, "Å²": 16.8}, "BEB_rate_coefficient_for_Maxwellian_electrons_m³_per_s": {"kT = 2 eV": 2.8e-16, "kT = 3 eV": 2.9e-15, "kT = 5 eV": 2.2e-14, "kT = 10 eV": 1.2e-13}, "agreement": "Its first level, at 11.56 eV, is 1% above ωB97M-V's vertical ionisation energy without its spin–orbit shift. Its peak is 10% above that on Hartree–Fock's levels, and its rate at kT = 3 eV is 20% above theirs."}, "in_ωB97M-V": {"dipole_moment_D": 0.36, "mean_polarisability_Å³": 13.7}, "atoms_in_ωB97X-D3(BJ)_Å": "Ge 0.000 0.000 0.000; Cl -0.291 -1.501 -1.455; Cl -1.870 0.837 0.508; Cl 0.862 -0.865 1.722; Br 1.362 1.604 -0.811", "run_times": ["ωB97X-D3(BJ) relaxations of a neutral species, with its vibrations, and its single points in four functionals and with spin–orbit coupling, and its ions at that structure, its Hartree–Fock orbitals and its dipole in small fields, in PySCF (5 atoms): 672 s on 4 vCPUs (AMD EPYC).", "ωB97X-D3(BJ) single points of a neutral and its cation, with the neutral's Hartree–Fock orbitals and G0W0 levels, in PySCF (5 atoms): 98 s on 4 vCPUs (Intel Xeon)."]}